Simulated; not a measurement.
{"material": "amorphous Hf₀.₅Ti₀.₅O₁.₇₁N₀.₁₉ on GaN", "family": "amorphous insulators on GaN and silicon carbide", "design": {"channel": "GaN", "host": "Hf", "guest": "Ti", "share": 0.5, "nitrogen": 0.1}, "what": "one periodic stack of amorphous Hf₀.₅Ti₀.₅O₁.₇₁N₀.₁₉ and GaN(0001), with two interfaces", "formula": "Ga120Hf19Ti19H18N128O73", "method": "Quenched from the melt with the learned potential PET-MAD, and partly relaxed in r²SCAN with the channel's inner planes held. The barriers use this stack's line-up, HSE06 edges for the channel, and dielectric-dependent PBE0 edges for the vibrating glass. The channel is two mirrored halves, whose backs are capped with hydrogen and face each other across a gap.", "check_against_measurements": {"summary": "Barriers for holes were compared with 18 photoemission values from three groups, mostly of simple oxides on GaN. A change of insulator within one group's values was 0.63 eV off, against 1.03 eV for predicting no change, but among the metal oxides alone it was hardly better than predicting no change. Barriers for electrons failed the same check (1.6 eV off, no better than no change), and oxynitrides, the interface's own dipole and the other properties are unchecked.", "properties": {"barrier for holes": {"bar": "missed, with an error in a change of 0.63 eV, where 0.5 was allowed and predicting no change gives 1.03", "least_change_taken_as_resolved": "0.65 eV"}}, "failed": {"barrier for electrons": "an error in a change of 1.63 eV, against a bar of 0.50 and 1.60 for predicting no change"}}, "known_limit": "Against 12 measured cases on GaN and SiC, ten of this method's conduction edges were within about 0.8 eV, as often high as low. MgO's was about 3 eV too low, and that of an oxide of Al and Ti 1.5 eV too high. So a change in the barrier for electrons between insulators was no better than predicting none.", "caveats": ["By our own rule, a cell is partly crystallised if its cations' strongest Bragg peak is over half a perfect crystal's. Glassy ones have 0.15 to 0.4 of it, and some lie between.", "The hybrid's gaps of these glasses can miss those of real films by about 2 eV either way. Silica's is 9.9 eV against a measured 8.9 (Afanas'ev and Stesmans, 2000), and MgO's barriers on GaN are 2.3 eV for holes and 0.1 for electrons, against a measured 1.2 and 2.8 (Supardan and colleagues, 2019)."], "against_photoemission": "This very pair wasn't compared. In the check's HfO₂ on GaN, the barrier for holes is 0.31 eV above the median of 2 series of measurements (whose values span 1.3 eV). In the check's TiO₂ on GaN, the insulator's conduction edge over the channel's valence edge is 0.53 eV above one group's measured value, and the barrier for holes is 0.34 eV above one group's measured value. Nitrogen moves the valence edge, and this design may miss by another amount.", "quench_ps": 13.8, "partly_crystallised": false, "strongest_bragg_peak_of_the_cations": 0.269, "barriers_ev": {"electrons": 0.749, "holes": 0.403}, "r2scan_gap_at_one_k_point_ev": 2.363, "largest_force_left_ev_angstrom": 0.094, "structure_from_learned_potential": {"lattice_angstrom": [[9.567, 5.524, 0.0], [-9.567, 5.524, 0.0], [0.0, 0.0, 45.068]], "sites_fractional": [["Ga", 0.9978, 0.5015, 0.6221], ["Ga", 0.1654, 0.8319, 0.6206], ["Ga", 0.9995, 0.0015, 0.6201], ["Ga", 0.1674, 0.3354, 0.6257], ["Ga", 0.3341, 0.668, 0.6246], ["Ga", 0.3336, 0.1673, 0.619], ["Ga", 0.501, 0.4996, 0.6214], ["Ga", 0.6674, 0.8376, 0.6239], ["Ga", 0.5004, 0.9999, 0.622], ["Ga", 0.666, 0.3363, 0.6215], ["Ga", 0.831, 0.6702, 0.6235], ["Ga", 0.8308, 0.1696, 0.6233], ["N", 0.167, 0.665, 0.6083], ["N", 0.3331, 0.9977, 0.6071], ["N", 0.1662, 0.1711, 0.6083], ["N", 0.332, 0.4998, 0.6092], ["N", 0.5007, 0.8335, 0.6088], ["N", 0.5002, 0.3343, 0.6068], ["N", 0.6661, 0.6709, 0.6088], ["N", 0.8326, 0.0042, 0.6085], ["N", 0.6653, 0.1684, 0.6078], ["N", 0.8317, 0.5044, 0.6081], ["N", 0.9982, 0.8326, 0.6074], ["N", 0.001, 0.3345, 0.6098], ["Ga", 0.1673, 0.6661, 0.5651], ["Ga", 0.3337, 0.9991, 0.5643], ["Ga", 0.1665, 0.1683, 0.5648], ["Ga", 0.3325, 0.4998, 0.5657], ["Ga", 0.5001, 0.8328, 0.5654], ["Ga", 0.5007, 0.334, 0.5641], ["Ga", 0.667, 0.6677, 0.5653], ["Ga", 0.8324, 0.0005, 0.5651], ["Ga", 0.6665, 0.1667, 0.5649], ["Ga", 0.8332, 0.501, 0.565], ["Ga", 0.9994, 0.8325, 0.5645], ["Ga", 0.0006, 0.3332, 0.5658], ["N", 0.0, 0.5, 0.5507], ["N", 0.1667, 0.8333, 0.5507], ["N", 0.0, 0.0, 0.5507], ["N", 0.1667, 0.3333, 0.5507], ["N", 0.3333, 0.6667, 0.5507], ["N", 0.3333, 0.1667, 0.5507], ["N", 0.5, 0.5, 0.5507], ["N", 0.6667, 0.8333, 0.5507], ["N", 0.5, 0.0, 0.5507], ["N", 0.6667, 0.3333, 0.5507], ["N", 0.8333, 0.6667, 0.5507], ["N", 0.8333, 0.1667, 0.5507], ["Ga", 0.0, 0.5, 0.5073], ["Ga", 0.1667, 0.8333, 0.5073], ["Ga", 0.0, 0.0, 0.5073], ["Ga", 0.1667, 0.3333, 0.5073], ["Ga", 0.3333, 0.6667, 0.5073], ["Ga", 0.3333, 0.1667, 0.5073], ["Ga", 0.5, 0.5, 0.5073], ["Ga", 0.6667, 0.8333, 0.5073], ["Ga", 0.5, 0.0, 0.5073], ["Ga", 0.6667, 0.3333, 0.5073], ["Ga", 0.8333, 0.6667, 0.5073], ["Ga", 0.8333, 0.1667, 0.5073], ["N", 0.1667, 0.6667, 0.4931], ["N", 0.3333, 1.0, 0.4931], ["N", 0.1667, 0.1667, 0.4931], ["N", 0.3333, 0.5, 0.4931], ["N", 0.5, 0.8333, 0.4931], ["N", 0.5, 0.3333, 0.4931], ["N", 0.6667, 0.6667, 0.4931], ["N", 0.8333, 1.0, 0.4931], ["N", 0.6667, 0.1667, 0.4931], ["N", 0.8333, 0.5, 0.4931], ["N", 0.0, 0.8333, 0.4931], ["N", 1.0, 0.3333, 0.4931], ["Ga", 0.1667, 0.6667, 0.4497], ["Ga", 0.3333, 1.0, 0.4497], ["Ga", 0.1667, 0.1667, 0.4497], ["Ga", 0.3333, 0.5, 0.4497], ["Ga", 0.5, 0.8333, 0.4497], ["Ga", 0.5, 0.3333, 0.4497], ["Ga", 0.6667, 0.6667, 0.4497], ["Ga", 0.8333, 1.0, 0.4497], ["Ga", 0.6667, 0.1667, 0.4497], ["Ga", 0.8333, 0.5, 0.4497], ["Ga", 0.0, 0.8333, 0.4497], ["Ga", 1.0, 0.3333, 0.4497], ["N", 0.0, 0.5, 0.4355], ["N", 0.1667, 0.8333, 0.4355], ["N", 0.0, 0.0, 0.4355], ["N", 0.1667, 0.3333, 0.4355], ["N", 0.3333, 0.6667, 0.4355], ["N", 0.3333, 0.1667, 0.4355], ["N", 0.5, 0.5, 0.4355], ["N", 0.6667, 0.8333, 0.4355], ["N", 0.5, 0.0, 0.4355], ["N", 0.6667, 0.3333, 0.4355], ["N", 0.8333, 0.6667, 0.4355], ["N", 0.8333, 0.1667, 0.4355], ["Ga", 0.0, 0.5, 0.392], ["Ga", 0.1667, 0.8333, 0.392], ["Ga", 0.0, 0.0, 0.392], ["Ga", 0.1667, 0.3333, 0.392], ["Ga", 0.3333, 0.6667, 0.392], ["Ga", 0.3333, 0.1667, 0.392], ["Ga", 0.5, 0.5, 0.392], ["Ga", 0.6667, 0.8333, 0.392], ["Ga", 0.5, 0.0, 0.392], ["Ga", 0.6667, 0.3333, 0.392], ["Ga", 0.8333, 0.6667, 0.392], ["Ga", 0.8333, 0.1667, 0.392], ["N", 0.1667, 0.6667, 0.3778], ["N", 0.3333, 1.0, 0.3778], ["N", 0.1667, 0.1667, 0.3778], ["N", 0.3333, 0.5, 0.3778], ["N", 0.5, 0.8333, 0.3778], ["N", 0.5, 0.3333, 0.3778], ["N", 0.6667, 0.6667, 0.3778], ["N", 0.8333, 1.0, 0.3778], ["N", 0.6667, 0.1667, 0.3778], ["N", 0.8333, 0.5, 0.3778], ["N", 0.0, 0.8333, 0.3778], ["N", 1.0, 0.3333, 0.3778], ["H", 0.3333, 1.0, 0.3552], ["H", 0.1667, 0.1667, 0.3552], ["H", 0.3333, 0.5, 0.3552], ["H", 0.5, 0.8333, 0.3552], ["H", 0.6667, 0.6667, 0.3552], ["H", 0.6667, 0.1667, 0.3552], ["H", 0.8333, 0.5, 0.3552], ["H", 0.0, 0.8333, 0.3552], ["H", 1.0, 0.3333, 0.3552], ["Ga", 0.0018, 0.5017, 0.0007], ["Ga", 0.1682, 0.8369, 0.0002], ["Ga", 0.0037, 0.0073, 0.9997], ["Ga", 0.1644, 0.3361, 0.0], ["Ga", 0.3357, 0.6681, 0.9995], ["Ga", 0.3357, 0.1761, 0.9966], ["Ga", 0.5034, 0.5065, 0.9982], ["Ga", 0.6687, 0.8397, 0.0026], ["Ga", 0.4964, 0.0025, 0.0016], ["Ga", 0.6686, 0.3376, 0.0012], ["Ga", 0.8348, 0.6724, 0.0002], ["Ga", 0.8316, 0.1714, 0.0008], ["N", 0.1699, 0.6689, 0.0141], ["N", 0.3306, 0.0078, 0.0138], ["N", 0.1694, 0.1719, 0.0139], ["N", 0.3358, 0.5024, 0.0132], ["N", 0.4988, 0.8352, 0.0148], ["N", 0.5021, 0.3401, 0.0134], ["N", 0.6675, 0.6703, 0.0142], ["N", 0.8367, 0.0065, 0.0145], ["N", 0.6641, 0.1685, 0.0146], ["N", 0.8358, 0.5045, 0.0143], ["N", 0.0024, 0.8399, 0.0139], ["N", 0.9979, 0.3353, 0.0149], ["Ga", 0.1674, 0.6669, 0.0576], ["Ga", 0.3325, 0.0017, 0.0572], ["Ga", 0.1677, 0.1672, 0.0571], ["Ga", 0.3341, 0.5004, 0.0571], ["Ga", 0.4993, 0.8332, 0.058], ["Ga", 0.4995, 0.3339, 0.057], ["Ga", 0.6665, 0.6662, 0.0576], ["Ga", 0.8347, 0.0013, 0.0578], ["Ga", 0.6664, 0.1669, 0.0579], ["Ga", 0.8339, 0.5006, 0.0577], ["Ga", 0.0006, 0.8346, 0.0574], ["Ga", 1.0, 0.3336, 0.0579], ["N", 0.0, 0.5, 0.0718], ["N", 0.1667, 0.8333, 0.0718], ["N", 0.0, 0.0, 0.0718], ["N", 0.1667, 0.3333, 0.0718], ["N", 0.3333, 0.6667, 0.0718], ["N", 0.3333, 0.1667, 0.0718], ["N", 0.5, 0.5, 0.0718], ["N", 0.6667, 0.8333, 0.0718], ["N", 0.5, 0.0, 0.0718], ["N", 0.6667, 0.3333, 0.0718], ["N", 0.8333, 0.6667, 0.0718], ["N", 0.8333, 0.1667, 0.0718], ["Ga", 0.0, 0.5, 0.1153], ["Ga", 0.1667, 0.8333, 0.1153], ["Ga", 0.0, 0.0, 0.1153], ["Ga", 0.1667, 0.3333, 0.1153], ["Ga", 0.3333, 0.6667, 0.1153], ["Ga", 0.3333, 0.1667, 0.1153], ["Ga", 0.5, 0.5, 0.1153], ["Ga", 0.6667, 0.8333, 0.1153], ["Ga", 0.5, 0.0, 0.1153], ["Ga", 0.6667, 0.3333, 0.1153], ["Ga", 0.8333, 0.6667, 0.1153], ["Ga", 0.8333, 0.1667, 0.1153], ["N", 0.1667, 0.6667, 0.1295], ["N", 0.3333, 1.0, 0.1295], ["N", 0.1667, 0.1667, 0.1295], ["N", 0.3333, 0.5, 0.1295], ["N", 0.5, 0.8333, 0.1295], ["N", 0.5, 0.3333, 0.1295], ["N", 0.6667, 0.6667, 0.1295], ["N", 0.8333, 1.0, 0.1295], ["N", 0.6667, 0.1667, 0.1295], ["N", 0.8333, 0.5, 0.1295], ["N", 0.0, 0.8333, 0.1295], ["N", 1.0, 0.3333, 0.1295], ["Ga", 0.1667, 0.6667, 0.1729], ["Ga", 0.3333, 1.0, 0.1729], ["Ga", 0.1667, 0.1667, 0.1729], ["Ga", 0.3333, 0.5, 0.1729], ["Ga", 0.5, 0.8333, 0.1729], ["Ga", 0.5, 0.3333, 0.1729], ["Ga", 0.6667, 0.6667, 0.1729], ["Ga", 0.8333, 1.0, 0.1729], ["Ga", 0.6667, 0.1667, 0.1729], ["Ga", 0.8333, 0.5, 0.1729], ["Ga", 0.0, 0.8333, 0.1729], ["Ga", 1.0, 0.3333, 0.1729], ["N", 0.0, 0.5, 0.1871], ["N", 0.1667, 0.8333, 0.1871], ["N", 0.0, 0.0, 0.1871], ["N", 0.1667, 0.3333, 0.1871], ["N", 0.3333, 0.6667, 0.1871], ["N", 0.3333, 0.1667, 0.1871], ["N", 0.5, 0.5, 0.1871], ["N", 0.6667, 0.8333, 0.1871], ["N", 0.5, 0.0, 0.1871], ["N", 0.6667, 0.3333, 0.1871], ["N", 0.8333, 0.6667, 0.1871], ["N", 0.8333, 0.1667, 0.1871], ["Ga", 0.0, 0.5, 0.2305], ["Ga", 0.1667, 0.8333, 0.2305], ["Ga", 0.0, 0.0, 0.2305], ["Ga", 0.1667, 0.3333, 0.2305], ["Ga", 0.3333, 0.6667, 0.2305], ["Ga", 0.3333, 0.1667, 0.2305], ["Ga", 0.5, 0.5, 0.2305], ["Ga", 0.6667, 0.8333, 0.2305], ["Ga", 0.5, 0.0, 0.2305], ["Ga", 0.6667, 0.3333, 0.2305], ["Ga", 0.8333, 0.6667, 0.2305], ["Ga", 0.8333, 0.1667, 0.2305], ["N", 0.1667, 0.6667, 0.2447], ["N", 0.3333, 1.0, 0.2447], ["N", 0.1667, 0.1667, 0.2447], ["N", 0.3333, 0.5, 0.2447], ["N", 0.5, 0.8333, 0.2447], ["N", 0.5, 0.3333, 0.2447], ["N", 0.6667, 0.6667, 0.2447], ["N", 0.8333, 1.0, 0.2447], ["N", 0.6667, 0.1667, 0.2447], ["N", 0.8333, 0.5, 0.2447], ["N", 0.0, 0.8333, 0.2447], ["N", 1.0, 0.3333, 0.2447], ["H", 0.3333, 1.0, 0.2673], ["H", 0.1667, 0.1667, 0.2673], ["H", 0.3333, 0.5, 0.2673], ["H", 0.5, 0.8333, 0.2673], ["H", 0.6667, 0.6667, 0.2673], ["H", 0.6667, 0.1667, 0.2673], ["H", 0.8333, 0.5, 0.2673], ["H", 0.0, 0.8333, 0.2673], ["H", 1.0, 0.3333, 0.2673], ["N", 0.345, 0.6703, 0.6665], ["Ti", 0.8471, 0.8581, 0.6867], ["O", 0.5648, 0.9387, 0.7971], ["O", 0.8215, 0.4823, 0.9131], ["O", 0.4976, 0.8658, 0.712], ["O", 0.1809, 0.1549, 0.7124], ["O", 0.7321, 0.8511, 0.9083], ["O", 0.5048, 0.9984, 0.6635], ["N", 0.366, 0.7267, 0.825], ["O", 0.1726, 0.701, 0.7109], ["O", 0.7541, 0.7926, 0.7233], ["O", 0.9718, 0.3557, 0.9107], ["O", 0.1925, 0.7887, 0.7984], ["Hf", 0.1714, 0.2019, 0.9331], ["O", 0.1754, 0.6549, 0.912], ["Ti", 0.6707, 0.3255, 0.8344], ["O", 0.6066, 0.3834, 0.8002], ["O", 0.8832, 0.0342, 0.7064], ["Ti", 0.1797, 0.6278, 0.8173], ["O", 0.2221, 0.0502, 0.7847], ["O", 0.2334, 0.391, 0.906], ["Ti", 0.1416, 0.4629, 0.9318], ["O", 0.4867, 0.8493, 0.9143], ["O", 0.7392, 0.2344, 0.8124], ["Ti", 0.1092, 0.2987, 0.7103], ["Ti", 0.7356, 0.4803, 0.7691], ["Hf", 0.4941, 0.1632, 0.6863], ["O", 0.809, 0.0341, 0.8549], ["O", 0.6548, 0.3334, 0.6625], ["O", 0.5289, 0.532, 0.9551], ["O", 0.5206, 0.5846, 0.7094], ["Hf", 0.9304, 0.2204, 0.8747], ["Hf", 0.4073, 0.0885, 0.8817], ["O", 0.4903, 0.3203, 0.708], ["Hf", 0.1322, 0.2874, 0.8041], ["O", 0.5111, 0.6677, 0.8888], ["O", 0.9497, 0.1183, 0.8056], ["Ti", 0.3819, 0.2203, 0.8003], ["O", 0.502, 0.4291, 0.8932], ["Hf", 0.9978, 0.663, 0.6912], ["N", 0.1455, 0.344, 0.9588], ["Ti", 0.8248, 0.9389, 0.7478], ["O", 0.7434, 0.8588, 0.785], ["Hf", 0.5199, 0.355, 0.9342], ["O", 0.466, 0.0985, 0.7885], ["O", 0.9674, 0.3441, 0.7097], ["Ti", 0.8301, 0.3412, 0.6882], ["Hf", 0.5394, 0.7065, 0.9328], ["O", 0.3499, 0.6668, 0.9562], ["Ti", 0.435, 0.496, 0.7476], ["O", 0.8249, 0.336, 0.8636], ["Ti", 0.8853, 0.5231, 0.8732], ["O", 0.7449, 0.1028, 0.9043], ["O", 0.2795, 0.1707, 0.8922], ["Ti", 0.1726, 0.1377, 0.753], ["O", 0.6656, 0.1845, 0.7079], ["O", 0.1866, 0.3516, 0.668], ["O", 0.291, 0.9217, 0.9078], ["O", 0.0041, 0.5013, 0.9588], ["Hf", 0.8322, 0.0168, 0.935], ["O", 0.7042, 0.8729, 0.6651], ["O", 0.4566, 0.9727, 0.9618], ["O", 0.3315, 0.1422, 0.6592], ["Ti", 0.538, 0.7609, 0.8044], ["Hf", 0.6189, 0.8935, 0.8763], ["N", 0.2688, 0.4501, 0.7219], ["Hf", 0.6016, 0.59, 0.8611], ["O", 0.8553, 0.6835, 0.96], ["O", 0.4351, 0.4808, 0.8389], ["O", 0.0067, 0.9882, 0.6607], ["O", 0.2542, 0.2218, 0.828], ["O", 0.2556, 0.921, 0.8526], ["Hf", 0.6594, 0.1406, 0.7747], ["O", 0.4984, 0.4872, 0.6621], ["O", 0.677, 0.8542, 0.9616], ["Ti", 0.6191, 0.4888, 0.6978], ["O", 0.568, 0.2175, 0.9087], ["Hf", 0.3024, 0.3376, 0.8683], ["O", 0.4826, 0.2116, 0.8435], ["O", 0.1571, 0.8228, 0.6618], ["O", 0.8078, 0.166, 0.9593], ["O", 0.7259, 0.0399, 0.7456], ["Ti", 0.8376, 0.9395, 0.8215], ["Hf", 0.9848, 0.6542, 0.9376], ["O", 0.8243, 0.6883, 0.6651], ["O", 0.3312, 0.9952, 0.7062], ["O", 0.7475, 0.3328, 0.7574], ["Hf", 0.6876, 0.0157, 0.697], ["O", 0.9954, 0.122, 0.9047], ["Hf", 0.3957, 0.9305, 0.8199], ["O", 0.0031, 0.8391, 0.706], ["Ti", 0.3422, 0.8364, 0.9386], ["O", 0.9999, 0.9529, 0.7579], ["O", 0.0755, 0.6163, 0.8524], ["O", 0.6667, 0.3365, 0.9596], ["Ti", 0.3405, 0.8145, 0.6919], ["O", 0.9577, 0.874, 0.824], ["O", 0.0061, 0.0377, 0.9579], ["O", 0.1634, 0.8024, 0.9593], ["Ti", 0.1667, 0.7706, 0.8813], ["O", 0.4671, 0.627, 0.7742], ["N", 0.332, 0.3127, 0.772], ["Ti", 0.3617, 0.5235, 0.6831], ["O", 0.134, 0.4665, 0.7987], ["O", 0.8991, 0.6459, 0.7771], ["Hf", 0.0405, 0.8399, 0.7891], ["O", 0.81, 0.1844, 0.6639], ["O", 0.9959, 0.7295, 0.8933], ["Hf", 0.7655, 0.2778, 0.9276], ["O", 0.621, 0.5081, 0.7452], ["N", 0.6509, 0.7809, 0.8386], ["O", 0.5139, 0.9904, 0.8593], ["N", 0.3433, 0.218, 0.9549], ["O", 0.8077, 0.5006, 0.7063], ["N", 0.7484, 0.5197, 0.8513], ["Hf", 0.1694, 0.0005, 0.6855], ["O", 0.1104, 0.316, 0.8508], ["O", 0.073, 0.2257, 0.7549], ["O", 0.9636, 0.4995, 0.6625]]}, "structure_after_r2scan": {"lattice_angstrom": [[9.567, 5.524, 0.0], [-9.567, 5.524, 0.0], [0.0, 0.0, 45.068]], "sites_fractional": [["Ga", 0.9963, 0.4974, 0.6225], ["Ga", 0.1646, 0.8281, 0.6208], ["Ga", 0.9982, 0.9978, 0.6204], ["Ga", 0.1664, 0.3318, 0.6258], ["Ga", 0.3331, 0.6642, 0.6248], ["Ga", 0.3325, 0.1637, 0.6194], ["Ga", 0.5001, 0.4964, 0.6216], ["Ga", 0.6663, 0.8337, 0.6239], ["Ga", 0.4996, 0.9963, 0.6221], ["Ga", 0.6647, 0.3325, 0.6219], ["Ga", 0.8304, 0.6664, 0.6232], ["Ga", 0.8294, 0.1658, 0.6237], ["N", 0.1656, 0.6613, 0.6086], ["N", 0.3323, 0.9944, 0.6073], ["N", 0.1653, 0.1677, 0.6085], ["N", 0.3312, 0.4964, 0.6093], ["N", 0.4998, 0.8301, 0.6088], ["N", 0.4991, 0.3311, 0.6071], ["N", 0.6652, 0.6674, 0.6088], ["N", 0.8316, 0.0009, 0.6086], ["N", 0.6645, 0.1653, 0.608], ["N", 0.8306, 0.5004, 0.6083], ["N", 0.9979, 0.8297, 0.6075], ["N", 0.9999, 0.331, 0.61], ["Ga", 0.167, 0.6656, 0.5652], ["Ga", 0.3336, 0.9989, 0.5644], ["Ga", 0.1664, 0.1679, 0.565], ["Ga", 0.3324, 0.4995, 0.5658], ["Ga", 0.4999, 0.8325, 0.5655], ["Ga", 0.5006, 0.3336, 0.5643], ["Ga", 0.6668, 0.6673, 0.5653], ["Ga", 0.8324, 0.0003, 0.5652], ["Ga", 0.6664, 0.1665, 0.565], ["Ga", 0.833, 0.5005, 0.5651], ["Ga", 0.9995, 0.8323, 0.5646], ["Ga", 0.0004, 0.3328, 0.5659], ["N", 0.0, 0.5, 0.5507], ["N", 0.1667, 0.8333, 0.5507], ["N", 0.0, 0.0, 0.5507], ["N", 0.1667, 0.3333, 0.5507], ["N", 0.3333, 0.6667, 0.5507], ["N", 0.3333, 0.1667, 0.5507], ["N", 0.5, 0.5, 0.5507], ["N", 0.6667, 0.8333, 0.5507], ["N", 0.5, 0.0, 0.5507], ["N", 0.6667, 0.3333, 0.5507], ["N", 0.8333, 0.6667, 0.5507], ["N", 0.8333, 0.1667, 0.5507], ["Ga", 0.0, 0.5, 0.5073], ["Ga", 0.1667, 0.8333, 0.5073], ["Ga", 0.0, 0.0, 0.5073], ["Ga", 0.1667, 0.3333, 0.5073], ["Ga", 0.3333, 0.6667, 0.5073], ["Ga", 0.3333, 0.1667, 0.5073], ["Ga", 0.5, 0.5, 0.5073], ["Ga", 0.6667, 0.8333, 0.5073], ["Ga", 0.5, 0.0, 0.5073], ["Ga", 0.6667, 0.3333, 0.5073], ["Ga", 0.8333, 0.6667, 0.5073], ["Ga", 0.8333, 0.1667, 0.5073], ["N", 0.1667, 0.6667, 0.4931], ["N", 0.3333, 1.0, 0.4931], ["N", 0.1667, 0.1667, 0.4931], ["N", 0.3333, 0.5, 0.4931], ["N", 0.5, 0.8333, 0.4931], ["N", 0.5, 0.3333, 0.4931], ["N", 0.6667, 0.6667, 0.4931], ["N", 0.8333, 1.0, 0.4931], ["N", 0.6667, 0.1667, 0.4931], ["N", 0.8333, 0.5, 0.4931], ["N", 0.0, 0.8333, 0.4931], ["N", 1.0, 0.3333, 0.4931], ["Ga", 0.1667, 0.6667, 0.4497], ["Ga", 0.3333, 1.0, 0.4497], ["Ga", 0.1667, 0.1667, 0.4497], ["Ga", 0.3333, 0.5, 0.4497], ["Ga", 0.5, 0.8333, 0.4497], ["Ga", 0.5, 0.3333, 0.4497], ["Ga", 0.6667, 0.6667, 0.4497], ["Ga", 0.8333, 1.0, 0.4497], ["Ga", 0.6667, 0.1667, 0.4497], ["Ga", 0.8333, 0.5, 0.4497], ["Ga", 0.0, 0.8333, 0.4497], ["Ga", 1.0, 0.3333, 0.4497], ["N", 0.0, 0.5, 0.4355], ["N", 0.1667, 0.8333, 0.4355], ["N", 0.0, 0.0, 0.4355], ["N", 0.1667, 0.3333, 0.4355], ["N", 0.3333, 0.6667, 0.4355], ["N", 0.3333, 0.1667, 0.4355], ["N", 0.5, 0.5, 0.4355], ["N", 0.6667, 0.8333, 0.4355], ["N", 0.5, 0.0, 0.4355], ["N", 0.6667, 0.3333, 0.4355], ["N", 0.8333, 0.6667, 0.4355], ["N", 0.8333, 0.1667, 0.4355], ["Ga", 0.0, 0.5, 0.392], ["Ga", 0.1667, 0.8333, 0.392], ["Ga", 0.0, 0.0, 0.392], ["Ga", 0.1667, 0.3333, 0.392], ["Ga", 0.3333, 0.6667, 0.392], ["Ga", 0.3333, 0.1667, 0.392], ["Ga", 0.5, 0.5, 0.392], ["Ga", 0.6667, 0.8333, 0.392], ["Ga", 0.5, 0.0, 0.392], ["Ga", 0.6667, 0.3333, 0.392], ["Ga", 0.8333, 0.6667, 0.392], ["Ga", 0.8333, 0.1667, 0.392], ["N", 0.1667, 0.6667, 0.3778], ["N", 0.3333, 1.0, 0.3778], ["N", 0.1667, 0.1667, 0.3778], ["N", 0.3333, 0.5, 0.3778], ["N", 0.5, 0.8333, 0.3778], ["N", 0.5, 0.3333, 0.3778], ["N", 0.6667, 0.6667, 0.3778], ["N", 0.8333, 1.0, 0.3778], ["N", 0.6667, 0.1667, 0.3778], ["N", 0.8333, 0.5, 0.3778], ["N", 0.0, 0.8333, 0.3778], ["N", 1.0, 0.3333, 0.3778], ["H", 0.3333, 1.0, 0.3552], ["H", 0.1667, 0.1667, 0.3552], ["H", 0.3333, 0.5, 0.3552], ["H", 0.5, 0.8333, 0.3552], ["H", 0.6667, 0.6667, 0.3552], ["H", 0.6667, 0.1667, 0.3552], ["H", 0.8333, 0.5, 0.3552], ["H", 0.0, 0.8333, 0.3552], ["H", 1.0, 0.3333, 0.3552], ["Ga", 0.0026, 0.4997, 0.0004], ["Ga", 0.1688, 0.834, 0.9998], ["Ga", 0.0042, 0.0054, 0.9999], ["Ga", 0.1652, 0.3344, 0.9999], ["Ga", 0.3369, 0.6663, 0.9998], ["Ga", 0.3359, 0.1737, 0.9968], ["Ga", 0.5044, 0.5039, 0.9983], ["Ga", 0.6691, 0.8374, 0.0027], ["Ga", 0.4969, 0.0001, 0.0014], ["Ga", 0.6693, 0.3354, 0.0009], ["Ga", 0.8358, 0.6701, 0.0001], ["Ga", 0.8321, 0.1691, 0.0006], ["N", 0.1705, 0.6667, 0.0142], ["N", 0.331, 0.005, 0.0137], ["N", 0.1698, 0.1702, 0.0141], ["N", 0.3369, 0.5005, 0.0134], ["N", 0.4999, 0.8339, 0.015], ["N", 0.5032, 0.338, 0.0135], ["N", 0.6687, 0.6684, 0.0142], ["N", 0.8372, 0.0048, 0.0145], ["N", 0.6647, 0.1666, 0.0145], ["N", 0.8365, 0.5023, 0.0142], ["N", 0.0033, 0.8379, 0.0137], ["N", 0.9983, 0.3334, 0.0149], ["Ga", 0.1674, 0.6667, 0.0574], ["Ga", 0.3323, 0.0013, 0.0571], ["Ga", 0.1677, 0.1672, 0.0571], ["Ga", 0.3341, 0.5, 0.0571], ["Ga", 0.4993, 0.8331, 0.058], ["Ga", 0.4997, 0.3337, 0.0569], ["Ga", 0.6666, 0.6659, 0.0575], ["Ga", 0.8347, 0.0012, 0.0578], ["Ga", 0.6664, 0.1667, 0.0578], ["Ga", 0.8339, 0.5003, 0.0575], ["Ga", 0.0007, 0.8343, 0.0572], ["Ga", 1.0, 0.3334, 0.0578], ["N", 0.0, 0.5, 0.0718], ["N", 0.1667, 0.8333, 0.0718], ["N", 0.0, 0.0, 0.0718], ["N", 0.1667, 0.3333, 0.0718], ["N", 0.3333, 0.6667, 0.0718], ["N", 0.3333, 0.1667, 0.0718], ["N", 0.5, 0.5, 0.0718], ["N", 0.6667, 0.8333, 0.0718], ["N", 0.5, 0.0, 0.0718], ["N", 0.6667, 0.3333, 0.0718], ["N", 0.8333, 0.6667, 0.0718], ["N", 0.8333, 0.1667, 0.0718], ["Ga", 0.0, 0.5, 0.1153], ["Ga", 0.1667, 0.8333, 0.1153], ["Ga", 0.0, 0.0, 0.1153], ["Ga", 0.1667, 0.3333, 0.1153], ["Ga", 0.3333, 0.6667, 0.1153], ["Ga", 0.3333, 0.1667, 0.1153], ["Ga", 0.5, 0.5, 0.1153], ["Ga", 0.6667, 0.8333, 0.1153], ["Ga", 0.5, 0.0, 0.1153], ["Ga", 0.6667, 0.3333, 0.1153], ["Ga", 0.8333, 0.6667, 0.1153], ["Ga", 0.8333, 0.1667, 0.1153], ["N", 0.1667, 0.6667, 0.1295], ["N", 0.3333, 1.0, 0.1295], ["N", 0.1667, 0.1667, 0.1295], ["N", 0.3333, 0.5, 0.1295], ["N", 0.5, 0.8333, 0.1295], ["N", 0.5, 0.3333, 0.1295], ["N", 0.6667, 0.6667, 0.1295], ["N", 0.8333, 1.0, 0.1295], ["N", 0.6667, 0.1667, 0.1295], ["N", 0.8333, 0.5, 0.1295], ["N", 0.0, 0.8333, 0.1295], ["N", 1.0, 0.3333, 0.1295], ["Ga", 0.1667, 0.6667, 0.1729], ["Ga", 0.3333, 1.0, 0.1729], ["Ga", 0.1667, 0.1667, 0.1729], ["Ga", 0.3333, 0.5, 0.1729], ["Ga", 0.5, 0.8333, 0.1729], ["Ga", 0.5, 0.3333, 0.1729], ["Ga", 0.6667, 0.6667, 0.1729], ["Ga", 0.8333, 1.0, 0.1729], ["Ga", 0.6667, 0.1667, 0.1729], ["Ga", 0.8333, 0.5, 0.1729], ["Ga", 0.0, 0.8333, 0.1729], ["Ga", 1.0, 0.3333, 0.1729], ["N", 0.0, 0.5, 0.1871], ["N", 0.1667, 0.8333, 0.1871], ["N", 0.0, 0.0, 0.1871], ["N", 0.1667, 0.3333, 0.1871], ["N", 0.3333, 0.6667, 0.1871], ["N", 0.3333, 0.1667, 0.1871], ["N", 0.5, 0.5, 0.1871], ["N", 0.6667, 0.8333, 0.1871], ["N", 0.5, 0.0, 0.1871], ["N", 0.6667, 0.3333, 0.1871], ["N", 0.8333, 0.6667, 0.1871], ["N", 0.8333, 0.1667, 0.1871], ["Ga", 0.0, 0.5, 0.2305], ["Ga", 0.1667, 0.8333, 0.2305], ["Ga", 0.0, 0.0, 0.2305], ["Ga", 0.1667, 0.3333, 0.2305], ["Ga", 0.3333, 0.6667, 0.2305], ["Ga", 0.3333, 0.1667, 0.2305], ["Ga", 0.5, 0.5, 0.2305], ["Ga", 0.6667, 0.8333, 0.2305], ["Ga", 0.5, 0.0, 0.2305], ["Ga", 0.6667, 0.3333, 0.2305], ["Ga", 0.8333, 0.6667, 0.2305], ["Ga", 0.8333, 0.1667, 0.2305], ["N", 0.1667, 0.6667, 0.2447], ["N", 0.3333, 1.0, 0.2447], ["N", 0.1667, 0.1667, 0.2447], ["N", 0.3333, 0.5, 0.2447], ["N", 0.5, 0.8333, 0.2447], ["N", 0.5, 0.3333, 0.2447], ["N", 0.6667, 0.6667, 0.2447], ["N", 0.8333, 1.0, 0.2447], ["N", 0.6667, 0.1667, 0.2447], ["N", 0.8333, 0.5, 0.2447], ["N", 0.0, 0.8333, 0.2447], ["N", 1.0, 0.3333, 0.2447], ["H", 0.3333, 1.0, 0.2673], ["H", 0.1667, 0.1667, 0.2673], ["H", 0.3333, 0.5, 0.2673], ["H", 0.5, 0.8333, 0.2673], ["H", 0.6667, 0.6667, 0.2673], ["H", 0.6667, 0.1667, 0.2673], ["H", 0.8333, 0.5, 0.2673], ["H", 0.0, 0.8333, 0.2673], ["H", 1.0, 0.3333, 0.2673], ["N", 0.3416, 0.6627, 0.6668], ["Ti", 0.8434, 0.8474, 0.6866], ["O", 0.5653, 0.929, 0.7982], ["O", 0.8231, 0.4732, 0.9128], ["O", 0.4906, 0.8558, 0.7124], ["O", 0.177, 0.145, 0.7127], ["O", 0.7322, 0.8422, 0.9087], ["O", 0.5031, 0.9905, 0.6636], ["N", 0.363, 0.7157, 0.8253], ["O", 0.1673, 0.6926, 0.7115], ["O", 0.7503, 0.7756, 0.7229], ["O", 0.9695, 0.3438, 0.9104], ["O", 0.1906, 0.7796, 0.7987], ["Hf", 0.1707, 0.1945, 0.933], ["O", 0.1775, 0.6453, 0.9123], ["Ti", 0.6692, 0.313, 0.8339], ["O", 0.6047, 0.3722, 0.8001], ["O", 0.876, 0.0181, 0.7068], ["Ti", 0.1774, 0.6172, 0.8166], ["O", 0.2179, 0.0382, 0.7846], ["O", 0.2308, 0.3813, 0.9057], ["Ti", 0.1384, 0.4529, 0.9309], ["O", 0.4881, 0.8409, 0.9147], ["O", 0.7365, 0.2195, 0.8124], ["Ti", 0.1083, 0.2913, 0.7108], ["Ti", 0.7331, 0.4676, 0.7689], ["Hf", 0.4918, 0.1541, 0.6862], ["O", 0.8087, 0.0203, 0.8552], ["O", 0.651, 0.3244, 0.6629], ["O", 0.5294, 0.5244, 0.9556], ["O", 0.514, 0.5724, 0.7102], ["Hf", 0.9286, 0.2082, 0.874], ["Hf", 0.406, 0.0778, 0.8817], ["O", 0.4871, 0.31, 0.7085], ["Hf", 0.1325, 0.2774, 0.804], ["O", 0.5129, 0.6594, 0.889], ["O", 0.9522, 0.1055, 0.8063], ["Ti", 0.3778, 0.2065, 0.7998], ["O", 0.5021, 0.4209, 0.8934], ["Hf", 0.9928, 0.6534, 0.6911], ["N", 0.1466, 0.3384, 0.9588], ["Ti", 0.8181, 0.9222, 0.7475], ["O", 0.7405, 0.8461, 0.7851], ["Hf", 0.5187, 0.3457, 0.934], ["O", 0.4636, 0.086, 0.788], ["O", 0.9641, 0.3347, 0.7103], ["Ti", 0.8275, 0.3309, 0.6888], ["Hf", 0.5414, 0.6993, 0.933], ["O", 0.355, 0.6656, 0.9574], ["Ti", 0.4316, 0.4843, 0.7482], ["O", 0.8224, 0.3235, 0.8637], ["Ti", 0.8846, 0.5109, 0.8726], ["O", 0.7441, 0.0924, 0.9043], ["O", 0.2809, 0.1629, 0.8927], ["Ti", 0.1655, 0.1253, 0.753], ["O", 0.6618, 0.1735, 0.7083], ["O", 0.1856, 0.3457, 0.6682], ["O", 0.291, 0.9106, 0.9076], ["O", 0.0045, 0.4946, 0.9587], ["Hf", 0.832, 0.0094, 0.9348], ["O", 0.6992, 0.8615, 0.6651], ["O", 0.4571, 0.9677, 0.9619], ["O", 0.3294, 0.1351, 0.6595], ["Ti", 0.5358, 0.7499, 0.8049], ["Hf", 0.618, 0.883, 0.8763], ["N", 0.2647, 0.4416, 0.7225], ["Hf", 0.6007, 0.5796, 0.861], ["O", 0.8576, 0.6751, 0.96], ["O", 0.4335, 0.472, 0.8394], ["O", 0.0044, 0.9817, 0.6609], ["O", 0.2548, 0.2122, 0.828], ["O", 0.254, 0.9098, 0.8526], ["Hf", 0.6559, 0.1271, 0.7744], ["O", 0.4967, 0.4827, 0.6623], ["O", 0.6785, 0.8478, 0.9619], ["Ti", 0.6141, 0.4784, 0.6983], ["O", 0.5659, 0.2072, 0.9088], ["Hf", 0.3005, 0.3269, 0.8682], ["O", 0.4812, 0.1986, 0.8433], ["O", 0.156, 0.8145, 0.6621], ["O", 0.8078, 0.1597, 0.9594], ["O", 0.7198, 0.0237, 0.7455], ["Ti", 0.8364, 0.9265, 0.8213], ["Hf", 0.986, 0.6466, 0.937], ["O", 0.8258, 0.6803, 0.6647], ["O", 0.3279, 0.9877, 0.7063], ["O", 0.7478, 0.3214, 0.7579], ["Hf", 0.6805, 0.0027, 0.6969], ["O", 0.9949, 0.1139, 0.9048], ["Hf", 0.3941, 0.92, 0.8197], ["O", 0.0008, 0.8309, 0.7059], ["Ti", 0.3443, 0.8294, 0.9387], ["O", 0.995, 0.9405, 0.7578], ["O", 0.0762, 0.6036, 0.8523], ["O", 0.6666, 0.3301, 0.9595], ["Ti", 0.3332, 0.8054, 0.6924], ["O", 0.9541, 0.8575, 0.8238], ["O", 0.0065, 0.0334, 0.9584], ["O", 0.1636, 0.795, 0.9594], ["Ti", 0.1681, 0.759, 0.8806], ["O", 0.4638, 0.6129, 0.7751], ["N", 0.3275, 0.3002, 0.7722], ["Ti", 0.358, 0.5152, 0.683], ["O", 0.1323, 0.4551, 0.7986], ["O", 0.8964, 0.6329, 0.7776], ["Hf", 0.0377, 0.8279, 0.7886], ["O", 0.8068, 0.1744, 0.6644], ["O", 0.9984, 0.7199, 0.893], ["Hf", 0.7634, 0.2678, 0.927], ["O", 0.6164, 0.4958, 0.7457], ["N", 0.6485, 0.7698, 0.8387], ["O", 0.5106, 0.9779, 0.8597], ["N", 0.3429, 0.211, 0.9552], ["O", 0.8043, 0.4916, 0.707], ["N", 0.7462, 0.5065, 0.8512], ["Hf", 0.1662, 0.9923, 0.6854], ["O", 0.1094, 0.3048, 0.8508], ["O", 0.0689, 0.2157, 0.7553], ["O", 0.9605, 0.4899, 0.6629]]}, "definitions": "The barrier for holes is the channel's valence edge less the insulator's, and that for electrons is the insulator's conduction edge less the channel's. By our own rule, the glass's valence edge passes over one filled level for every 20 anions, which in oxides usually puts it 0.2 to 0.7 eV under the highest, and with nitrogen can put it further. Its conduction edge passes over up to as many empty levels that are spread over fewer than ten atoms.", "run_times": ["r²SCAN and HSE06 on the channel's crystal (4 atoms): 11 s on 16 vCPUs (Intel Xeon).", "melt, quench and vibrations of the glass with PET-MAD, 6 runs (99 atoms): 1,106 to 1,254 s each on 4 vCPUs (Intel Xeon).", "r²SCAN relaxation of the glass in the DFT code, 6 runs (99 atoms): 275 to 883 s each on 16 vCPUs (AMD EPYC, Intel Xeon).", "levels of the glass in the DFT code, once with HSE06 and twice with dielectric-dependent PBE0, 6 runs (99 atoms): 352 to 771 s each on 16 vCPUs (AMD EPYC).", "melt and quench of the insulator on the channel with PET-MAD, 10 runs (287 atoms): 1,051 to 2,146 s each on 16 vCPUs (AMD EPYC, Intel Xeon).", "r²SCAN relaxation of the stack in the DFT code, 10 runs (377 atoms): 441 to 1,042 s each on 16 vCPUs (AMD EPYC, Intel Xeon)."]}